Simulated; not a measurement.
{"material": "amorphous Al₅₀Y₂₄Zr₁₈Ba₈ oxide", "family": "amorphous high-κ oxides", "design": {"base": "Al", "second": "Zr", "second_percent": 18, "third": "Ba", "third_percent": 8, "fourth": "Y", "fourth_percent": 24, "nitrogen": 0}, "nominal_atomic_percent": {"Al": 19.61, "Ba": 3.14, "O": 60.78, "Y": 9.41, "Zr": 7.06}, "method": "One cell of this glass, which learned potentials quenched from the melt and DFT then relaxed. One cell's values scatter about the glass's. Springs kept the hot anions from pairing. So fast a quench leaves more disorder than a real glass has, and the composition may really crystallise or unmix. VASP then calculated the cells in r²SCAN+rVV10 at one k-point, without spin. A cell counts as relaxed if no force is over 0.15 eV/Å. A learned potential proposes how the ions follow a strain or a field, and directions in which it slides are pinned. That can leave one cell's modulus a fifth too high. The moduli are Voigt's averages, an upper bound. Neighbours are counted within 1.32 times the cation's usual distance to its three nearest anions, and their means are over the cations. The mean bond length averages each kind of bond's median. The formation energy is from the elements' crystals and molecules, whose runs had their own cutoff and k-meshes, with no correction. The electrons' responses are plain r²SCAN's. The spectrum is of independent electrons on a finer mesh, with the empty bands raised by HSE06's shift. Tauc's line is fitted where α is 30,000 to 200,000 per cm, and no gap is given where it ends well below the cells' lowest transitions. The index is at 633 nm, from ε∞ in a finite field, with that spectrum's dispersion.", "check_against_measurements": {"summary": "Against measurements on dense films and bulk glasses of oxides and oxynitrides, this method's mean error, and its root-mean-square error in a change, were: density 1% low and 5% (45 cases); Young's modulus 18% low and 21% (29 cases); index 1% high and 3% (34 cases); dielectric constant κ 3% low and 37% (76 cases); Tauc gap 13% low and 23% (31 cases, and 1 with no value). Over amorphous materials of all sorts, they were 1% high and 2% for 50 bond lengths, and 1% high and 13% for 53 coordination numbers. No formation energy or thermal conductivity was compared.", "properties": {"density": {"bar": "met", "least_change_taken_as_resolved": "12%"}, "Young's modulus": {"bar": "missed, with an error in a change of 21% (23% among films), against a bar of 11% and 64% for predicting no change", "least_change_taken_as_resolved": "26%"}, "refractive index": {"bar": "missed, with an error in a change of 4.1% among films, against a bar of 3.5% and 19% for predicting no change", "least_change_taken_as_resolved": "7%"}, "dielectric constant κ": {"bar": "missed, with an error in a change of 37% (45% among films), against a bar of 15% and 90% for predicting no change", "least_change_taken_as_resolved": "57%"}, "Tauc gap": {"bar": "missed, with an error in a change of 23%, against a bar of 9% and 39% for predicting no change", "least_change_taken_as_resolved": "26%"}, "mean bond length": {"bar": "missed, with an error in a change of 2.7% among films, against a bar of 2% and 22% for predicting no change", "least_change_taken_as_resolved": "4%"}, "mean coordination number": {"bar": "missed, with an error in a change of 13% (15% among films), against a bar of 10% and 69% for predicting no change", "least_change_taken_as_resolved": "17%"}}}, "atoms_in_the_cell": {"Al": 20, "Ba": 3, "O": 62, "Y": 10, "Zr": 7}, "density_g_per_cm3": 4.308, "youngs_modulus_gpa": 114.036, "mean_coordination": 5.4, "mean_bond_length_angstrom": 2.134, "formation_energy_ev_per_atom": -3.48, "static_dielectric_constant": 13.894, "refractive_index": 1.851, "tauc_gap_ev": 5.575, "bulk_modulus_gpa": 104.254, "shear_modulus_gpa": 43.271, "electronic_dielectric_constant": 3.345, "hse06_gap_between_levels_at_gamma_ev": 5.142, "failures": [], "structure_from_the_learned_potential": {"cubic_cell_side_angstrom": 11.035, "positions_angstrom": {"Al": [[8.614, 3.928, 4.175], [4.709, 1.391, 0.215], [1.012, 5.664, 3.1], [9.147, 8.782, 0.69], [2.597, 3.825, 10.468], [1.206, 0.609, 10.589], [9.884, 5.547, 7.542], [5.858, 10.801, 2.263], [9.449, 6.356, 2.23], [7.507, 3.429, 7.176], [0.465, 3.985, 5.526], [7.067, 2.628, 1.438], [5.218, 9.194, 10.885], [1.242, 0.664, 5.425], [3.366, 6.654, 10.416], [3.14, 7.898, 2.084], [2.903, 1.561, 2.257], [11.0, 6.078, 10.558], [1.084, 8.48, 0.069], [3.127, 2.911, 4.847]], "Ba": [[8.113, 0.865, 9.926], [7.363, 5.624, 10.209], [4.55, 1.055, 7.892]], "O": [[7.287, 3.981, 5.39], [1.618, 6.95, 10.372], [7.328, 8.014, 7.184], [9.724, 6.804, 6.3], [8.199, 5.036, 7.588], [0.185, 4.444, 7.224], [8.474, 0.401, 4.695], [7.276, 8.042, 4.399], [5.892, 3.747, 7.966], [5.058, 5.752, 3.672], [8.581, 2.999, 0.568], [8.519, 5.521, 3.494], [7.213, 0.761, 1.664], [9.883, 5.351, 0.768], [3.906, 7.974, 0.456], [1.99, 0.941, 9.044], [3.252, 9.07, 8.632], [1.262, 5.458, 4.843], [7.092, 1.7, 6.617], [4.965, 10.907, 10.374], [10.593, 1.55, 2.321], [5.893, 10.825, 3.999], [10.866, 6.982, 3.119], [5.754, 3.142, 2.524], [3.306, 2.503, 0.374], [8.715, 9.434, 10.191], [2.518, 8.025, 5.391], [3.136, 3.137, 3.097], [1.806, 0.673, 1.166], [2.48, 10.885, 6.416], [1.723, 8.809, 1.682], [10.558, 7.775, 0.298], [4.153, 6.265, 8.92], [0.226, 8.847, 7.435], [10.878, 1.733, 10.448], [0.467, 4.18, 2.433], [6.081, 2.421, 10.962], [4.338, 1.814, 5.398], [9.074, 2.539, 7.969], [5.197, 9.877, 6.51], [3.464, 4.418, 5.757], [0.802, 4.233, 10.458], [4.217, 8.37, 3.356], [0.263, 10.277, 4.715], [2.889, 3.633, 8.721], [9.604, 10.029, 1.886], [6.035, 9.318, 1.415], [2.656, 6.265, 2.69], [5.906, 5.705, 1.188], [3.412, 5.126, 0.253], [2.326, 0.566, 3.761], [0.143, 0.983, 6.915], [4.448, 0.722, 1.867], [10.023, 6.341, 9.103], [8.66, 10.487, 7.344], [6.05, 8.178, 9.787], [4.95, 6.421, 6.371], [8.104, 2.64, 3.102], [9.947, 3.294, 5.092], [8.282, 7.486, 1.512], [0.897, 9.945, 10.2], [1.512, 2.528, 5.436]], "Y": [[6.321, 7.413, 2.577], [5.112, 8.116, 7.88], [0.517, 2.626, 8.453], [0.304, 8.012, 5.348], [9.208, 8.524, 8.295], [7.49, 6.342, 5.717], [3.835, 10.079, 4.834], [6.27, 2.037, 4.562], [0.695, 10.497, 2.586], [7.182, 9.749, 5.677]], "Zr": [[1.695, 10.031, 8.115], [3.508, 6.352, 4.845], [4.516, 4.628, 2.049], [10.537, 3.255, 0.947], [9.213, 1.131, 6.498], [4.259, 4.733, 7.629], [8.914, 0.709, 2.798]]}}, "structure_relaxed_by_dft": {"cubic_cell_side_angstrom": 11.019, "positions_angstrom": {"Al": [[8.604, 3.92, 4.161], [4.69, 1.392, 0.213], [1.018, 5.654, 3.094], [9.127, 8.771, 0.68], [2.589, 3.822, 10.456], [1.204, 0.61, 10.576], [9.865, 5.54, 7.528], [5.837, 10.783, 2.26], [9.435, 6.349, 2.229], [7.498, 3.411, 7.168], [0.461, 3.977, 5.51], [7.048, 2.637, 1.426], [5.21, 9.179, 10.864], [1.245, 0.667, 5.427], [3.37, 6.648, 10.398], [3.138, 7.886, 2.086], [2.889, 1.566, 2.252], [10.986, 6.072, 10.543], [1.083, 8.468, 0.069], [3.125, 2.909, 4.839]], "Ba": [[8.087, 0.869, 9.891], [7.364, 5.605, 10.181], [4.554, 1.059, 7.878]], "O": [[7.283, 3.957, 5.379], [1.62, 6.938, 10.363], [7.313, 8.004, 7.173], [9.707, 6.798, 6.288], [8.181, 5.027, 7.568], [0.182, 4.443, 7.203], [8.442, 0.421, 4.679], [7.256, 8.036, 4.392], [5.888, 3.718, 7.964], [5.055, 5.747, 3.668], [8.555, 3.01, 0.543], [8.508, 5.516, 3.494], [7.182, 0.77, 1.66], [9.868, 5.346, 0.77], [3.914, 7.954, 0.465], [2.0, 0.935, 9.036], [3.253, 9.032, 8.663], [1.27, 5.444, 4.835], [7.081, 1.678, 6.621], [4.961, 10.891, 10.357], [10.568, 1.554, 2.305], [5.878, 10.8, 3.995], [10.856, 6.97, 3.115], [5.736, 3.128, 2.524], [3.284, 2.496, 0.38], [8.692, 9.433, 10.168], [2.514, 8.017, 5.39], [3.125, 3.141, 3.094], [1.792, 0.667, 1.173], [2.482, 10.867, 6.418], [1.718, 8.793, 1.683], [10.539, 7.767, 0.285], [4.161, 6.243, 8.909], [0.235, 8.834, 7.424], [10.869, 1.74, 10.426], [0.463, 4.167, 2.437], [6.054, 2.43, 10.939], [4.338, 1.809, 5.388], [9.061, 2.541, 7.95], [5.189, 9.866, 6.514], [3.465, 4.408, 5.75], [0.804, 4.24, 10.441], [4.21, 8.356, 3.361], [0.239, 10.288, 4.721], [2.881, 3.617, 8.71], [9.585, 10.013, 1.874], [6.025, 9.306, 1.409], [2.66, 6.252, 2.682], [5.914, 5.681, 1.181], [3.408, 5.12, 0.256], [2.319, 0.573, 3.763], [0.152, 0.991, 6.914], [4.429, 0.722, 1.865], [10.004, 6.327, 9.089], [8.675, 10.46, 7.316], [6.048, 8.15, 9.777], [4.962, 6.402, 6.359], [8.098, 2.654, 3.069], [9.929, 3.271, 5.085], [8.272, 7.48, 1.514], [0.885, 9.934, 10.185], [1.514, 2.528, 5.437]], "Y": [[6.311, 7.397, 2.564], [5.114, 8.097, 7.87], [0.53, 2.631, 8.438], [0.301, 7.997, 5.35], [9.191, 8.507, 8.279], [7.451, 6.33, 5.707], [3.832, 10.067, 4.831], [6.271, 2.024, 4.55], [0.683, 10.481, 2.592], [7.172, 9.74, 5.675]], "Zr": [[1.704, 10.005, 8.119], [3.508, 6.343, 4.847], [4.508, 4.622, 2.045], [10.512, 3.257, 0.938], [9.213, 1.133, 6.472], [4.258, 4.712, 7.624], [8.893, 0.711, 2.776]]}}, "run_times": ["melt and quench on the learned potential PET-MAD-S 1.6 (with VASP's single points, to correct its pressure), 6 runs (97 to 102 atoms): 5,215 to 8,200 s each on 4 vCPUs (AMD EPYC).", "r²SCAN+rVV10 relaxation in VASP, 6 runs (97 to 102 atoms): 290 to 2,021 s each on 16 vCPUs (AMD EPYC, Intel Xeon).", "r²SCAN response to a field in VASP, 4 runs (97 to 102 atoms): 1,228 to 2,127 s each on 16 vCPUs (AMD EPYC, Intel Xeon).", "r²SCAN+rVV10 force constants in VASP, 4 runs (97 to 102 atoms): 372 to 768 s each on 16 vCPUs (AMD EPYC).", "r²SCAN+rVV10 elastic constants in VASP, 6 runs (97 to 102 atoms): 662 to 1,383 s each on 16 vCPUs (AMD EPYC, Intel Xeon).", "HSE06 levels in VASP, 4 runs (97 to 102 atoms): 291 to 417 s each on 16 vCPUs (AMD EPYC).", "r²SCAN optical spectrum in VASP, 4 runs (97 to 102 atoms): 522 to 1,052 s each on 16 vCPUs (AMD EPYC, Intel Xeon)."]}